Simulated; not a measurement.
{"property": "binding of a point defect to a dislocation", "host": "C", "host_structure": "diamond-cubic", "dislocation": "30° Shockley partial", "burgers_vector": "1/6⟨112⟩, 1.45 Å long", "line": "⟨110⟩", "glide_plane": "{111}", "form": "glide set, with its core atoms paired along the line", "defect": "interstitial H", "series": ["Interstitials at the 30° Shockley partial in diamond, by defect", "Interstitial H at the dislocations of diamond, by dislocation", "Interstitial H at the 30° Shockley partial in diamond-cubic elements, by host"], "definition": "The defect's energy in the perfect crystal less that at its best place found at the core, each over the same cell without it, so that a positive value means attraction. The defect is defined by the atoms added and removed, and may take any shape. The main value has the Fermi level at the middle of each method's own gap, and on each side the charge that HSE06 makes stable there, among those found. The cores' own bands keep their filling.", "cell": "A periodic cell of 576 atoms, 10.1 Å long along the line, has two straight dislocations of opposite sign, joined by a ribbon of intrinsic stacking fault. Each lies 11 Å from the nearest other, and the cell was strained to cancel its mean stress, except along the line. One dislocation takes the defect.", "method": "Plane-wave PAW DFT in our DFT code, at 0 K, with no vibrations or spin–orbit coupling. Every run has a cutoff of 330 eV (the middle of its fade, and below the program's default for many elements) and Gaussian smearing of 0.01 eV. r²SCAN relaxed the structures, at its own lattice. The values in HSE06 and a dielectric-dependent r²SCAN hybrid (17.3% exact exchange, which is 1/ε∞ in r²SCAN) are single points on those. Each supercell's energy follows our DFT code's search for lower electronic states, magnetic ones included. The reference is a perfect supercell of 576 atoms with the same length along the line. Forces are under 0.02 eV/Å, at the k-point (¼, ¼, ¼). Charged cells have Kumagai and Oba's correction, with r²SCAN's static permittivity (a mean of 5.8), and the two cells are aligned by the potential at the atoms farthest from the cores. A charge counts only where our own test finds its carriers bound to the defect, and not spread through the cell or along a core. A carrier that only a hybrid's own relaxation would trap is missed.", "search": "At the core the learned potential PET-MAD made 96 relaxations, from unlike hollows and other places and from random leaps. At each charge of the main search another learned potential relaxed 76 starts. DFT relaxed 7 structures: the lowest of those, and at other charges its own lowest. The perfect crystal was searched likewise, with 10 in DFT.", "known_errors": "This kind of calculation missed its small check against measurements. In Si, r²SCAN binds neutral O 44% and neutral B 90% more strongly than measured, and neutral Au 53% more weakly, though measurements average over sites. A weaker check of sites, mostly against images of nitride alloys, passed with 9 of 10: in eight cases in GaN, AlN and diamond (four from one experiment) r²SCAN puts the solute on the observed side of the core, as its size alone would, and in GaN it picks the dislocation that gathers more Al, but not the one that gathers more Mg. Binding energies in other hosts, and the charge levels, are unchecked. In 15 repeats, a cell with 1.8 times the atoms changed r²SCAN's binding by 0.025 eV (3%) on average, and by up to 0.08 eV (20%) for a charged dopant in GaAs. In 5, a longer line changed it by 0.016 eV (1%) on average. In 29 random cases, two searches from different seeds, one twice as wide and neither with exchanges of atoms, gave main values within 0.05 eV in 25. For a vacancy and an interstitial in SiC they differed by 0.6 and 0.7 eV (19 and 66%). In 6 cases the energy at some charge differed by over 0.1 eV, so the other charges and the levels are less sure. On 67 bindings in 14 semiconductors, r²SCAN in VASP differed by 0.024 eV (2%) on average, and at most by 0.18 eV (43%), for Cu in InP. That leaves out five in which VASP ended in another spin state, and those in which it gave no value. In 58 tests of r²SCAN, PBEsol and RPBE on small cells, these settings gave forces within 0.5% of those at 600 eV with the default cores.", "doubts": ["Some of these results are doubtful; see the notes after them."], "charge": {"at_the_core": 0, "in_the_perfect_crystal": 0}, "binding_energy_eV": {"r²SCAN": 3.1, "HSE06": 3.07, "dielectric-dependent r²SCAN hybrid": 3.17}, "agreement": "All find attraction. They span 0.10 eV, or 3% of their mean size.", "by_charge": {"+1": {"r²SCAN at the core": "2 C at 1.20 Å, 0.0 μB", "r²SCAN in the perfect crystal": "2 C at 1.13 Å, 0.0 μB", "binding_eV": {"r²SCAN": 2.54, "HSE06": 2.33}}, "0": {"r²SCAN at the core": "1 C at 1.05 Å, 1.0 μB", "r²SCAN in the perfect crystal": "2 C at 1.13 Å, 1.0 μB", "binding_eV": {"r²SCAN": 3.1, "HSE06": 3.07}}, "−1": {"r²SCAN at the core": "1 C at 1.05 Å, 0.0 μB", "r²SCAN in the perfect crystal": "2 C at 1.16 Å, 0.0 μB", "binding_eV": {"r²SCAN": 3.78, "HSE06": 3.81}}}, "charge_levels": {"about": "Transitions between the charges that count, in eV above the perfect crystal's valence edge, so with no shallow, hydrogen-like ones. HSE06 has only the charges that r²SCAN makes stable, or nearly so, in or near its gap, at the core or in the crystal. The core's are given only within the window in which the clean core stays neutral, as judged by the clean array's bands and by opening a bond to trap two carriers. Here it's narrowed by a deeper trap, which separate runs found by relaxing a guest's charged form without the guest.", "r²SCAN": {"crystal's_gap": 4.38, "in_the_perfect_crystal": {"+1/0": 0.96, "0/−1": 3.35}, "window": [0.07, 3.77], "at_the_core": {"+1/0": 0.41, "0/−1": 2.66}, "binding_eV_with_the_Fermi_level_at_the_window's_ends": [2.54, 3.78]}, "HSE06": {"crystal's_gap": 5.29, "in_the_perfect_crystal": {"+1/0": 1.51, "0/−1": 3.92}, "window": [0.07, 4.58], "at_the_core": {"+1/0": 0.77, "0/−1": 3.18}, "binding_eV_with_the_Fermi_level_at_the_window's_ends": [2.33, 3.81]}}, "by_place": {"about": "r²SCAN's binding at each unlike place that it relaxed, with the charge +1 there and in the perfect crystal.", "columns": ["x from the core's middle (Å)", "y", "the clean site's volume (% over the crystal's)", "nearest atoms", "binding (eV)"], "rows": [[0.1, 0.8, 0.9, "2 C at 1.20 Å", 2.54], [0.2, 0.8, 5.3, "1 C at 1.05 Å", 2.21], [-0.5, -1.3, 7.1, "2 C at 1.17–1.22 Å", 1.94]]}, "structures_in_r²SCAN": {"about": "Of the main states. Atoms are given in Å from the guest, with z along the line, and at the core y normal to {111}. The crystal's nearest neighbours are 1.54 Å apart. An interstitial's clean site is the six nearest atoms of the clean cell. A Löwdin charge depends on its basis, and suits only a comparison of the two places.", "clean_core": {"period_ang": 5.03, "in_5.03_ang_of_line": {"rings_of_3_4_5_or_7_atoms": {"5": 3}, "atoms_without_their_four_usual_neighbours": {}}, "shortest_and_longest_bonds_ang": {"C–C": [1.47, 1.71]}, "least_and_greatest_bond_angle_deg": [91, 125]}, "at_the_core": {"ang_from_the_core's_middle": 0.9, "side": "the extra half-plane's (compressed)", "clean_site's_Voronoi_volume_percent_over_the_crystal's": 5.3, "electron's_potential_energy_at_the_clean_site_over_the_far_atoms'_eV": 0.0, "nearest_atoms": "1 C at 1.05 Å", "host_atoms_that_moved_over_0.3_bonds": 1, "Lowdin_charge_e": 0.19, "moment_added_to_the_cell_muB": 1.0, "atoms": ["H 0.00 0.00 0.00", "C -0.15 0.06 -1.04", "C 1.16 -0.58 1.16", "C -0.16 0.08 1.76", "C -1.49 -0.57 -0.98", "C 1.92 -0.07 -0.14", "C 1.16 -0.59 -1.45", "C -0.15 1.55 -1.18", "C -0.15 1.56 1.39", "C -0.86 2.03 0.12", "C -2.21 -0.07 0.29", "C -1.49 -0.57 1.59", "C 1.98 1.49 -0.05", "C 1.00 -2.13 0.87", "C -1.32 -2.11 -0.75", "C 1.29 2.03 1.26", "C 1.28 2.03 -1.27", "C -2.28 1.48 0.21", "C -0.53 -2.61 0.63"]}, "in_the_perfect_crystal": {"nearest_atoms": "2 C at 1.13 Å", "host_atoms_that_moved_over_0.3_bonds": 0, "Lowdin_charge_e": 0.22, "moment_added_to_the_cell_muB": 1.0, "guest's_Hirshfeld_moment_muB": 0.04, "relaxation_volume_from_the_cell's_pressure_ang3": 5.0, "atoms": ["H 0.00 0.00 0.00", "C 1.07 0.38 0.00", "C -1.07 -0.38 0.00", "C -0.80 -1.84 0.00", "C 0.80 1.84 0.00", "C 1.53 -0.24 1.27", "C 1.53 -0.24 -1.27", "C -1.53 0.24 1.27", "C -1.53 0.24 -1.27", "C -0.01 -2.30 1.25", "C -0.01 -2.30 -1.25", "C 1.46 -1.78 1.25", "C 1.46 -1.78 -1.25", "C 0.01 2.30 1.25", "C 0.01 2.30 -1.25", "C -1.46 1.78 1.25", "C -1.46 1.78 -1.25", "C -0.74 -0.26 2.50", "C 0.73 0.26 2.50", "C 0.73 0.26 -2.50", "C -0.74 -0.26 -2.50"]}}, "notes_on_the_results": {"doubts": ["Atoms over two bonds from the defect moved by up to 0.4 Å, so the core has shifted or been rebuilt, and the value holds for one defect in each 10 Å of line."]}, "run_times": ["r²SCAN relaxation of the host alone in the dipole's cell, with a search for lower electronic states, in our DFT code (576 atoms): 303 s on 8 vCPUs (AMD EPYC).", "a search of a defect's sites and shapes, with the learned potential PET-MAD, 2 runs (576 atoms): 758 to 1,138 s each on 16 vCPUs (AMD EPYC).", "r²SCAN relaxation of the defect in the dipole's cell, with a search for lower electronic states, in our DFT code, 7 runs (577 atoms): 14 to 22 s each on one H100.", "relaxations with a learned potential, and not DFT, 10 runs (577 atoms): 16 to 50 s each on one shared H100.", "r²SCAN relaxation of the host after the guest has left, in the dipole's cell, with a search for lower electronic states, in our DFT code, 2 runs (576 atoms): 15 s each on one H100.", "HSE06 single point of the defect in the dipole's cell, with a search for lower electronic states, in our DFT code, 3 runs (577 atoms): 21 to 24 s each on one H100.", "HSE06 single point of the host alone in the dipole's cell, with a search for lower electronic states, in our DFT code (576 atoms): 27 s on one H200.", "r²SCAN relaxation of carriers that the clean core traps, in the dipole's cell, with a search for lower electronic states, in our DFT code, 2 runs (576 atoms): 332 to 744 s each on 8 vCPUs (AMD EPYC).", "dielectric-dependent r²SCAN hybrid single point of the defect in the dipole's cell, with a search for lower electronic states, in our DFT code (577 atoms): 27 s on one H100.", "dielectric-dependent r²SCAN hybrid single point of the host alone in the dipole's cell, with a search for lower electronic states, in our DFT code (576 atoms): 30 s on one H200.", "r²SCAN relaxation of the host alone in the perfect supercell, with a search for lower electronic states, in our DFT code (576 atoms): 261 s on 8 vCPUs (AMD EPYC).", "r²SCAN relaxation of the defect in the perfect supercell, with a search for lower electronic states, in our DFT code, 10 runs (577 atoms): 14 to 25 s each on one H100.", "HSE06 single point of the defect in the perfect supercell, with a search for lower electronic states, in our DFT code, 3 runs (577 atoms): 22 to 27 s each on one H100.", "HSE06 single point of the host alone in the perfect supercell, with a search for lower electronic states, in our DFT code (576 atoms): 25 s on one H200.", "dielectric-dependent r²SCAN hybrid single point of the defect in the perfect supercell, with a search for lower electronic states, in our DFT code (577 atoms): 27 s on one H100.", "dielectric-dependent r²SCAN hybrid single point of the host alone in the perfect supercell, with a search for lower electronic states, in our DFT code (576 atoms): 42 s on one H200."]}